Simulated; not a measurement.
{"film": "amorphous InGaZnO₄ of low density (4.75 g/cm³)", "defect": "one added F", "series": "Added F atoms in amorphous InGaZnO₄ of low density (4.75 g/cm³), from site to site", "method": "Plane-wave PAW DFT in our DFT code, at the one k-point (¼, ¼, ¼) and at the film's own fixed lattice. r²SCAN found the structures, with the middle of a smooth cutoff at 330 eV in the searches and then at 540 eV. HSE06, DD-PBE0 and HISS are single points at those structures, at 510 eV. DD-PBE0 has 1/ε∞ = 0.337 of exact exchange, by the film's calculated ε∞, and HISS is a double range-separated hybrid. An even number of electrons was relaxed without spin, and then tested for a lower magnetic state in r²SCAN, but not in the hybrids. \"HSE06, relaxed\" is no single point, but has each structure converged again in HSE06. At each charge DFT relaxed starting structures about the site. Where a first round of those gave a form of the wanted sort, with an even number of electrons, a learned potential proposed more. The lowest form of that sort was taken, which needn't be the lowest in the cell. Where hops were searched, it then settled, step by step, into any lower minimum that it reaches with its charge kept, either over less than 0.2 eV or, if that minimum is no hop away, by a way no higher than its lowest hop. The film wasn't annealed about it. Only the ion F⁻ was searched, between the film's atoms or in the place of an O that it pushes out. The first starts lay within about 3.5 Å of the chosen O, and were followed wherever they relaxed to. A formation energy has the Fermi level at the same method's conduction edge, counts F from ½F₂ at rest, and has Kumagai and Oba's correction for a charge's images. The edges are from a 2×2×2 mesh through Γ. Electrons that spread over more than a quarter of the atoms are the band's, and give no value. Atoms' charges and spins, lengths and harmonic wavenumbers are r²SCAN's, the last with all but the defect's own atoms held. A free energy adds the ideal gases, those atoms' modes and an O₂'s spin states, less the chosen O's three modes for each O of the film that those atoms include or replace, and no other change in the film's vibrations or edges. To see whether the glass itself had relaxed, each of r²SCAN's forms was undone and relaxed, which can miss a gain. A form one hop away wasn't, and may include one. It's the end of a hop that was recorded, and others may end lower. In, Ga and Zn count as bonded to O, F or N within 2.65, 2.35 and 2.5 Å, and to Cl within 0.35 more. Two anions are bonded within 2.1 Å, or 2.3 with Cl. A metal's count of O leaves out an added O₂. Its bond to O is broken or made if it passes that length by 0.15 Å on both sides. Coordinates are in Å from the middle of the defect's anions, or from the O that has most of a lone hole, as are a form's distances to the chosen site and to other forms. The film's change leaves out any atom that is added or taken out, with its bonds.", "film's_making": "The film is modelled by 8 cubic, periodic and stoichiometric cells of 168 atoms, with no surface and no hydrogen of their own. A learned potential cooled each from a melt, at 10 K/ps from 1,900 to 700 K, in a swollen box that it then released, which left it less dense, with wider voids. r²SCAN relaxed the cells to zero pressure, though a cube keeps a shear stress of about 1 GPa, and aged them: it put a vacancy (neutral, and +2) or a proton at each O, or a hydride beside each metal atom, relaxed, undid that and relaxed again, and kept any form that was over 0.04 eV lower with no O–O or metal–metal bond. A wider search can still find lower ones. A sputtered or ALD film isn't made so, and its structure may differ.", "known_errors": "At 30 sites of ten such defects in three compositions, r²SCAN's search was repeated with up to twice the starts and other random shakes. Of their 55 forms, 51 kept their energy within 0.05 eV. The other four differed by 0.3 to 0.5 eV (20 to 35% of r²SCAN's mean gap), two each way, so a search can miss a lower form. In cells four times as large, relaxed again in r²SCAN at the lower cutoff and with no new search, 55 formation energies moved by 0.13 eV, and 39 levels by 0.12 (root mean squares; both about 9% of that gap). Those of charged added O, of two holes and of two trapped electrons moved by up to 0.5. At the same structures, 16 r²SCAN levels differed in VASP by 0.04 eV, and 47 formation energies by 0.08 (root mean squares; 3 and 6% of that gap).", "lab_check": "No energy or level of this defect in an amorphous film was compared with a measurement, so those and their trends with composition are unchecked. In crystals, the enthalpies of making ZnF₂ and GaF₃ from their metals' oxides and F₂, with O₂ given off, were compared with measured ones, at 298 K and with r²SCAN's harmonic modes. HSE06's were 2.5% off (0.05 eV for each F; a root mean square), within our bar of 0.2 eV, r²SCAN's and DD-PBE0's 3%, and HISS's 6%. HSE06's gap of amorphous InGaZnO₄ is 21% under measured ones, and DD-PBE0's and HISS's are 8 to 9% over.", "cell": {"atoms": "In24 Ga24 Zn24 O96", "side_Å": 13.91, "film's_density_g/cm³": 4.75}, "site": "cell 2, site 127, an O that was chosen at random, apart from its cell's others, though its defect then led to a lower form of the cell", "cell's_gap_eV": {"r²SCAN": 1.55, "HSE06": 2.68, "DD-PBE0": 4.24, "HISS": 3.57, "HSE06, relaxed": 2.73}, "calculated_static_permittivity_in_the_correction": 8.0, "charges": [{"charge": "−1", "starting_structures": "46", "it_is": "a fluoride ion", "its_anions": [{"atom": "F", "its_metals_(and_how_many_O_each_has)": "Zn at 1.96 Å (3 O), Zn at 2.29 Å (4 O)", "Bader_charge_e": -0.81}], "from_the_chosen_site_Å": 4.6, "film's_change": {"furthest_move": "O by 2.49 Å", "move_over_0.5_Å": "5 O, 1 Ga, 2 Zn and 1 In", "bonds_broken": "1 In–O, 2 Ga–O and 3 Zn–O", "bonds_made": "1 In–O, 2 Ga–O and 3 Zn–O"}, "atoms_within_3.5_Å_xyz": "F 0.00 0.00 0.00; Zn -1.24 0.65 -1.36; Zn -1.54 0.55 1.60; In 1.18 -1.33 2.19; O -2.59 1.22 0.06; O -0.70 -0.80 2.69; O -0.41 2.28 1.74; Ga 1.44 2.05 1.85; O -2.15 -0.95 -2.08; O 2.15 0.45 2.29; O -1.75 -2.89 0.53", "its_own_atoms'_wavenumbers_cm⁻¹": [335, 203, 138], "formation_energy_eV": {"r²SCAN": -3.47, "HSE06": -3.63, "DD-PBE0": -4.37, "HISS": -4.25, "HSE06, relaxed": -3.66}, "of_which_the_images'_correction_in_r²SCAN_eV": 0.14, "to_add_for_a_free_energy_eV": {"against": "1 bar of F₂"}}], "notes": ["Adding this defect and undoing it lowered the cell by 0.16 eV in r²SCAN, so the search began again from the lower cell, in which the chosen O may have moved, and all values are counted from that.", "At charge −1, a lower form was kept from the search before that. Its film's change may include the difference between the two cells."], "note_on_the_runs": "A run of rough relaxations has up to four, with the time of all and the steps of the longest.", "run_times": ["rough r²SCAN relaxations of a search, in our DFT code, 29 runs (168 to 169 atoms): 79 to 2,165 s each on 4 vCPUs (AMD EPYC, Intel Xeon).", "relaxations with a learned potential, and not DFT, 2 runs (169 atoms): 7 to 8 s each on one shared H100.", "r²SCAN relaxation and single point, in our DFT code, 2 runs (168 to 169 atoms): 180 to 324 s each on 8 vCPUs (AMD EPYC, Intel Xeon).", "single points in HSE06, DD-PBE0, HISS, with the search for lower states, in our DFT code, 2 runs (168 to 169 atoms): 46 to 47 s each on one H100.", "HSE06 relaxation and single point, in our DFT code, 2 runs (168 to 169 atoms): 29 to 31 s each on one H100.", "r²SCAN force constants by finite differences, in our DFT code, 2 runs (168 to 169 atoms): 208 to 230 s each on 8 vCPUs (AMD EPYC).", "the molecule F₂ in each method, with its modes, in our DFT code (2 atoms): 210 s on 8 vCPUs (Intel Xeon).", "rough r²SCAN relaxations of a search, in our DFT code (168 atoms): 14 s on one H200.", "single points in r²SCAN, HSE06, DD-PBE0, HISS, with the search for lower states, in our DFT code (168 atoms): 161 s on one H100.", "single points in HSE06, with the search for lower states, in our DFT code (168 atoms): 49 s on one H100.", "r²SCAN relaxation and single point, in our DFT code (168 atoms): 16 s on one H200."]}